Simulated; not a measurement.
{"material": "amorphous Ta₂O₅", "nominal_atomic_percent": {"O": 71.43, "Ta": 28.57}, "how_its_cells_were_made": "The learned potential PET-MAD-S 1.6 cooled 6 melts of about 98 atoms (starting temperature 3800 to 4500 K) at 83 to 98 K/ps, with its pressure corrected to DFT's, to 45% of their starting temperature, and then to 300 K in a few ps. VASP, in r²SCAN+rVV10 without spin, then relaxed each glass's atoms and volume at 0 K. Springs kept the hot anions from pairing. So fast a quench leaves more disorder than a real glass has, and the composition may really crystallise or unmix.", "cell": "Number 2 of 6. One cell's values scatter about the glass's.", "atoms_in_the_cell": {"O": 70, "Ta": 28}, "structure": {"method": "A learned potential's quench, last relaxed in r²SCAN+rVV10 by our DFT code.", "cubic_cell_side_angstrom": 11.12, "positions_angstrom": {"O": [[4.35, 8.1, 9.39], [8.45, 2.3, 0.23], [9.25, 1.12, 5.3], [7.75, 2.82, 3.33], [6.8, 6.82, 10.53], [1.84, 8.66, 3.74], [6.46, 9.61, 4.83], [8.27, 5.57, 6.88], [6.21, 1.01, 5.14], [9.96, 2.14, 2.14], [4.46, 5.02, 10.62], [10.37, 4.09, 6.12], [2.15, 10.01, 10.37], [10.58, 9.29, 9.89], [4.67, 4.93, 5.77], [0.05, 4.53, 3.48], [10.86, 0.79, 0.32], [7.92, 4.44, 9.16], [10.53, 4.47, 0.94], [1.22, 2.82, 10.83], [8.98, 10.97, 2.22], [0.38, 7.08, 0.64], [9.92, 3.16, 9.5], [1.0, 7.64, 6.59], [2.46, 3.4, 3.94], [4.3, 9.48, 3.26], [6.19, 3.2, 10.12], [7.04, 5.33, 4.2], [6.54, 0.24, 2.43], [2.26, 6.14, 2.96], [4.71, 10.62, 9.2], [6.14, 2.59, 1.52], [8.73, 2.62, 7.53], [6.33, 7.24, 6.16], [5.07, 7.05, 2.36], [4.66, 4.43, 3.2], [11.01, 9.51, 1.53], [6.9, 5.36, 1.4], [7.74, 9.59, 9.59], [8.92, 8.49, 7.5], [1.98, 4.95, 0.87], [6.88, 3.35, 6.03], [1.81, 4.9, 5.72], [3.76, 2.44, 9.95], [3.24, 6.57, 7.45], [2.79, 8.39, 0.98], [10.51, 7.19, 2.94], [6.62, 1.51, 8.01], [3.56, 7.13, 4.74], [10.54, 10.71, 7.2], [10.8, 5.68, 8.31], [8.06, 8.22, 2.01], [0.71, 1.66, 3.71], [1.8, 0.35, 1.95], [3.83, 8.96, 6.59], [3.93, 0.95, 3.82], [5.73, 5.76, 8.09], [5.54, 8.89, 0.55], [0.76, 1.95, 6.15], [6.57, 0.84, 10.42], [2.1, 4.79, 9.01], [3.53, 2.6, 1.36], [1.61, 10.38, 5.74], [1.47, 7.6, 9.49], [10.72, 10.37, 3.9], [8.85, 8.6, 4.73], [7.77, 10.71, 6.99], [8.84, 0.63, 9.17], [4.34, 0.12, 0.56], [6.13, 9.12, 7.67]], "Ta": [[6.43, 4.2, 2.74], [7.65, 1.54, 6.22], [7.9, 2.34, 9.42], [9.65, 8.78, 3.01], [3.33, 7.93, 2.75], [9.43, 9.98, 8.61], [5.0, 1.83, 0.08], [5.5, 10.88, 3.84], [4.78, 7.64, 7.64], [6.55, 10.76, 8.77], [3.32, 5.2, 4.49], [6.52, 7.45, 1.21], [6.18, 5.18, 9.82], [0.64, 3.55, 4.96], [8.01, 1.53, 1.97], [6.57, 5.17, 6.01], [0.53, 5.66, 1.92], [3.99, 9.62, 10.66], [11.12, 0.35, 5.59], [7.54, 8.76, 6.17], [0.85, 8.78, 11.09], [9.48, 4.46, 7.77], [10.97, 0.44, 2.21], [10.55, 2.71, 0.12], [2.24, 8.62, 5.6], [2.74, 4.01, 10.55], [1.45, 6.44, 8.13], [2.66, 1.79, 2.82]]}}, "density": {"method": "The volume that VASP's r²SCAN+rVV10 gave after the learned potential's quench.", "known_error": "It was 4% from the measured density (root mean square) in 45 oxide glasses and dense films.", "g_per_cm3": 7.47}, "thermal_conductivity": {"method": "Calculated by the harmonic theory of Allen and Feldman, in r²SCAN+rVV10 without spin, by our plane-wave PAW DFT code. That relaxed the cell's atoms again at its volume, to 0.003 eV/Å, and found its force constants by perturbation theory, at 500 eV and Γ. They were interpolated to 4×4×4 wavevectors, with the long-ranged forces of the Born charges. A mode's diffusivity sums its couplings to the others by the heat flux, and we gave that sum's delta function a Gaussian's standard deviation of 1.1 meV, which is four spacings of the lower half of the modes. The modes have Bose–Einstein statistics, and the structure is frozen at every temperature. Anharmonicity, the long free paths of sound waves, any electrons' heat and a film's interfaces are left out.", "known_error": "It usually reads low, and it failed its check on films. For about 55 bulk oxide glasses at room temperature, it gave a median 0.8 of the measured value, and 0.65 to 1.1 for eight in ten. About a quarter of those were measured as diffusivities, which we multiplied by our own heat capacities. For 19 oxide and nitride films the median was 0.8 too, but that range was 0.5 to 1.6, and it predicted the changes between one laboratory's films no better than assuming none. In–Zn and In–Ga–Zn oxides read 0.45 to 0.75, and no oxide of Hf or Zr could be checked. Other temperatures are nearly unchecked, and the cold values can be much lower still, as Si₃N₄'s was at 100 K.", "cautions": ["Some of these results are doubtful; see the notes after them."], "at_300_k_w_per_m_k": 0.663, "along_x_y_and_z_at_300_k_w_per_m_k": [0.688, 0.654, 0.648], "by_temperature_w_per_m_k": {"100 K": 0.347, "150 K": 0.466, "200 K": 0.552, "250 K": 0.616, "300 K": 0.663, "400 K": 0.726, "500 K": 0.762, "600 K": 0.785}, "notes_on_the_results": {"cautions": ["In this cell, some interpolated modes away from Γ are imaginary, and are left out."]}}, "dielectric_response": {"method": "Perturbation theory in r²SCAN+rVV10 by our DFT code, on a shifted 2×2×2 mesh, with the ions' part from the harmonic modes at Γ. One soft mode can dominate that part in a cell.", "known_error": "These weren't themselves checked against measurements. In 356 oxide cells both constants were a median 2% above those of a method in VASP, whose static constant erred by about 25% against measured oxides. That one was 1.6 to 1.8 times too high for five of nine films with much La or Zr, and only 0.4 to 0.6 of the four highest measured constants, those of Nb₂O₅, SrTa₂O₆, LaLuO₃ and a bismuth borate.", "electronic_dielectric_constant": 4.33, "static_dielectric_constant": 18.6, "mean_born_charges_e": {"O": -2.54, "Ta": 6.35}}, "run_times": ["r²SCAN+rVV10 relaxation, perturbation theory with a field and Allen–Feldman sums in our DFT code (98 atoms): 699 s on 16 vCPUs (AMD EPYC)."]}